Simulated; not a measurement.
{"series": "Wet etching by water, with no further water molecules: Si(OH)₃ bound to N", "what_changes": "the group that leaves", "about": "These values are gathered from the members' own records, and the series may have further members that aren't given here. A pair of members is compared in the methods that have both. The methods disagree on it if two put it in opposite orders, each by more than any stated margin, and it's otherwise too close to tell if one is within that margin. Signs are counted likewise. A percentage is null where the mean size is within the margin. Agreement between methods doesn't show that they're right.", "quantities": [{"quantity": "the free-energy barrier at 25 °C, in kJ/mol, as the largest rise from the separate reactants, their complex or an intermediate", "methods_and_checks": ["Each cluster is a free molecule, whose name gives the bond that breaks after a dash, or as atoms 1 and 2 of its SMILES, and one step's rate isn't a film's etch rate. The functionals' values are def2-TZVPD single points by PySCF 2.15.1, in SMD water unless another continuum is named, on B3LYP-D4's structures, which a learned potential proposed, and with B3LYP-D4's vibrations. Any CCSD(T) is Psi4 1.11's DLPNO, with MP2's correction to the basis limit and ωB97M-V's solvation. The separate reactants are the cluster alone, and the etchant with its waters, each at 1 mol/L but for water, which is pure. Every method's barrier is along the path whose top is the lowest found by ωB97M-V, though it may start from a minimum beside that path, and every method's highest free energy is on that same path, which needn't be the lowest by the other methods. These calculations missed their check against measurements. ωB97M-V's barriers are 13 kJ/mol (17%) off on average for molecules in water, and order 49 of 53 clearly different pairs rightly, but its differences are about as far off as the measured ones are large. Against films' etch rates it's 27 kJ/mol (30%) off for Si, Ge and their compounds, and 44 (54%) too low for metals' oxides. It orders only 24 of 35 clear pairs of films rightly, and wrongly makes nitride faster than silica in dilute HF, and Ge slower than Si in H₂O₂."], "members": [{"member": "Si(OH)₃–NH₂", "note": "Associative.", "ωB97M-V": 90.2, "PBE0-D3(BJ)": 84.7, "r²SCAN-D4": 77.0, "LC-ωPBE-D3(BJ)": 89.7, "CCSD(T)": 98.0, "ωB97M-V in C-PCM": 97.6}, {"member": "Si(OH)₃–NHSiH₃", "note": "Direct.", "ωB97M-V": 123.5, "PBE0-D3(BJ)": 128.6, "r²SCAN-D4": 121.1, "LC-ωPBE-D3(BJ)": 131.6, "CCSD(T)": 131.4, "ωB97M-V in C-PCM": 139.7}], "agreement": {"margin": 4.0, "all methods": {"on_each_member's_sign": {"agree": 2, "disagree": 0}, "on_each_pair's_order": {"agree": 1, "disagree": 0}}, "PBE0-D3(BJ) against ωB97M-V": {"on_each_member's_sign": {"agree": 2, "disagree": 0}, "on_each_pair's_order": {"agree": 1, "disagree": 0}, "mean_difference": -0.2, "mean_absolute_difference_as_percent_of_the_mean_size": 5.0, "mean_absolute_difference_in_changes_between_members_as_percent_of_their_mean_size": 31.8}, "r²SCAN-D4 against ωB97M-V": {"on_each_member's_sign": {"agree": 2, "disagree": 0}, "on_each_pair's_order": {"agree": 1, "disagree": 0}, "mean_difference": -7.8, "mean_absolute_difference_as_percent_of_the_mean_size": 7.3, "mean_absolute_difference_in_changes_between_members_as_percent_of_their_mean_size": 32.4}, "LC-ωPBE-D3(BJ) against ωB97M-V": {"on_each_member's_sign": {"agree": 2, "disagree": 0}, "on_each_pair's_order": {"agree": 1, "disagree": 0}, "mean_difference": 3.8, "mean_absolute_difference_as_percent_of_the_mean_size": 4.0, "mean_absolute_difference_in_changes_between_members_as_percent_of_their_mean_size": 25.8}, "CCSD(T) against ωB97M-V": {"on_each_member's_sign": {"agree": 2, "disagree": 0}, "on_each_pair's_order": {"agree": 1, "disagree": 0}, "mean_difference": 7.85, "mean_absolute_difference_as_percent_of_the_mean_size": 7.3, "mean_absolute_difference_in_changes_between_members_as_percent_of_their_mean_size": 0.3}, "ωB97M-V in C-PCM against ωB97M-V": {"on_each_member's_sign": {"agree": 2, "disagree": 0}, "on_each_pair's_order": {"agree": 1, "disagree": 0}, "mean_difference": 11.8, "mean_absolute_difference_as_percent_of_the_mean_size": 11.0, "mean_absolute_difference_in_changes_between_members_as_percent_of_their_mean_size": 26.4}}}, {"quantity": "the path's highest free energy above the separate reactants at 25 °C, in kJ/mol", "methods_and_checks": ["Each cluster is a free molecule, whose name gives the bond that breaks after a dash, or as atoms 1 and 2 of its SMILES, and one step's rate isn't a film's etch rate. The functionals' values are def2-TZVPD single points by PySCF 2.15.1, in SMD water unless another continuum is named, on B3LYP-D4's structures, which a learned potential proposed, and with B3LYP-D4's vibrations. Any CCSD(T) is Psi4 1.11's DLPNO, with MP2's correction to the basis limit and ωB97M-V's solvation. The separate reactants are the cluster alone, and the etchant with its waters, each at 1 mol/L but for water, which is pure. Every method's barrier is along the path whose top is the lowest found by ωB97M-V, though it may start from a minimum beside that path, and every method's highest free energy is on that same path, which needn't be the lowest by the other methods. These calculations missed their check against measurements. ωB97M-V's barriers are 13 kJ/mol (17%) off on average for molecules in water, and order 49 of 53 clearly different pairs rightly, but its differences are about as far off as the measured ones are large. Against films' etch rates it's 27 kJ/mol (30%) off for Si, Ge and their compounds, and 44 (54%) too low for metals' oxides. It orders only 24 of 35 clear pairs of films rightly, and wrongly makes nitride faster than silica in dilute HF, and Ge slower than Si in H₂O₂."], "members": [{"member": "Si(OH)₃–NH₂", "ωB97M-V": 90.2, "PBE0-D3(BJ)": 84.7, "r²SCAN-D4": 77.0, "LC-ωPBE-D3(BJ)": 89.7, "CCSD(T)": 98.0, "ωB97M-V in C-PCM": 97.6}, {"member": "Si(OH)₃–NHSiH₃", "ωB97M-V": 123.5, "PBE0-D3(BJ)": 128.6, "r²SCAN-D4": 121.1, "LC-ωPBE-D3(BJ)": 131.6, "CCSD(T)": 131.4, "ωB97M-V in C-PCM": 139.7}], "agreement": {"margin": 4.0, "all methods": {"on_each_member's_sign": {"agree": 2, "disagree": 0}, "on_each_pair's_order": {"agree": 1, "disagree": 0}}, "PBE0-D3(BJ) against ωB97M-V": {"on_each_member's_sign": {"agree": 2, "disagree": 0}, "on_each_pair's_order": {"agree": 1, "disagree": 0}, "mean_difference": -0.2, "mean_absolute_difference_as_percent_of_the_mean_size": 5.0, "mean_absolute_difference_in_changes_between_members_as_percent_of_their_mean_size": 31.8}, "r²SCAN-D4 against ωB97M-V": {"on_each_member's_sign": {"agree": 2, "disagree": 0}, "on_each_pair's_order": {"agree": 1, "disagree": 0}, "mean_difference": -7.8, "mean_absolute_difference_as_percent_of_the_mean_size": 7.3, "mean_absolute_difference_in_changes_between_members_as_percent_of_their_mean_size": 32.4}, "LC-ωPBE-D3(BJ) against ωB97M-V": {"on_each_member's_sign": {"agree": 2, "disagree": 0}, "on_each_pair's_order": {"agree": 1, "disagree": 0}, "mean_difference": 3.8, "mean_absolute_difference_as_percent_of_the_mean_size": 4.0, "mean_absolute_difference_in_changes_between_members_as_percent_of_their_mean_size": 25.8}, "CCSD(T) against ωB97M-V": {"on_each_member's_sign": {"agree": 2, "disagree": 0}, "on_each_pair's_order": {"agree": 1, "disagree": 0}, "mean_difference": 7.85, "mean_absolute_difference_as_percent_of_the_mean_size": 7.3, "mean_absolute_difference_in_changes_between_members_as_percent_of_their_mean_size": 0.3}, "ωB97M-V in C-PCM against ωB97M-V": {"on_each_member's_sign": {"agree": 2, "disagree": 0}, "on_each_pair's_order": {"agree": 1, "disagree": 0}, "mean_difference": 11.8, "mean_absolute_difference_as_percent_of_the_mean_size": 11.0, "mean_absolute_difference_in_changes_between_members_as_percent_of_their_mean_size": 26.4}}}, {"quantity": "the free energy of the whole reaction with the neutral reagent, between separate molecules with no explicit water at 25 °C, in kJ/mol", "methods_and_checks": ["Each cluster is a free molecule, whose name gives the bond that breaks after a dash, or as atoms 1 and 2 of its SMILES, and one step's rate isn't a film's etch rate. The functionals' values are def2-TZVPD single points by PySCF 2.15.1, in SMD water unless another continuum is named, on B3LYP-D4's structures, which a learned potential proposed, and with B3LYP-D4's vibrations. Any CCSD(T) is Psi4 1.11's DLPNO, with MP2's correction to the basis limit and ωB97M-V's solvation. The separate reactants are the cluster alone, and the etchant with its waters, each at 1 mol/L but for water, which is pure.", "Against eight measured equilibria, ωB97M-V's net reactions are 28 kJ/mol (109%) too favourable for the four in which HF replaces a borate's OH, and 6 (47%) off on average for the rest."], "members": [{"member": "Si(OH)₃–NH₂", "ωB97M-V": -44.4, "PBE0-D3(BJ)": -42.2, "r²SCAN-D4": -47.3, "LC-ωPBE-D3(BJ)": -41.1, "CCSD(T)": -44.9, "ωB97M-V in C-PCM": -50.0}, {"member": "Si(OH)₃–NHSiH₃", "ωB97M-V": -37.4, "PBE0-D3(BJ)": -35.2, "r²SCAN-D4": -40.4, "LC-ωPBE-D3(BJ)": -33.6, "CCSD(T)": -36.3, "ωB97M-V in C-PCM": -41.5}], "agreement": {"margin": 4.0, "all methods": {"on_each_member's_sign": {"agree": 2, "disagree": 0}, "on_each_pair's_order": {"agree": 1, "disagree": 0}}, "PBE0-D3(BJ) against ωB97M-V": {"on_each_member's_sign": {"agree": 2, "disagree": 0}, "on_each_pair's_order": {"agree": 1, "disagree": 0}, "mean_difference": 2.2, "mean_absolute_difference_as_percent_of_the_mean_size": 5.4, "mean_absolute_difference_in_changes_between_members_as_percent_of_their_mean_size": 0.0}, "r²SCAN-D4 against ωB97M-V": {"on_each_member's_sign": {"agree": 2, "disagree": 0}, "on_each_pair's_order": {"agree": 1, "disagree": 0}, "mean_difference": -2.95, "mean_absolute_difference_as_percent_of_the_mean_size": 7.2, "mean_absolute_difference_in_changes_between_members_as_percent_of_their_mean_size": 1.4}, "LC-ωPBE-D3(BJ) against ωB97M-V": {"on_each_member's_sign": {"agree": 2, "disagree": 0}, "on_each_pair's_order": {"agree": 1, "disagree": 0}, "mean_difference": 3.55, "mean_absolute_difference_as_percent_of_the_mean_size": 8.7, "mean_absolute_difference_in_changes_between_members_as_percent_of_their_mean_size": 7.1}, "CCSD(T) against ωB97M-V": {"on_each_member's_sign": {"agree": 2, "disagree": 0}, "on_each_pair's_order": {"agree": 1, "disagree": 0}, "mean_difference": 0.3, "mean_absolute_difference_as_percent_of_the_mean_size": 2.0, "mean_absolute_difference_in_changes_between_members_as_percent_of_their_mean_size": 22.9}, "ωB97M-V in C-PCM against ωB97M-V": {"on_each_member's_sign": {"agree": 2, "disagree": 0}, "on_each_pair's_order": {"agree": 1, "disagree": 0}, "mean_difference": -4.85, "mean_absolute_difference_as_percent_of_the_mean_size": 11.9, "mean_absolute_difference_in_changes_between_members_as_percent_of_their_mean_size": 21.4}}}]}